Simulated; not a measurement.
{"material": "Zr(0001) on Mo₂C(111) (ζ-Fe₂N structure)", "family": "metal films on ceramics with which they would react", "design": {"metal": "Zr(0001)", "substrate": "Mo2C(111)"}, "interface": "Zr(0001) on Mo₂C(111) (ζ-Fe₂N structure)", "metal_structure": "hcp", "model": "A clean film on a clean face, at 0 K. It is strained to a common cell with at least six of its atoms to a layer, and never to a smaller one or a multiple of that, even where the two lattices match, so it usually meets the face at many different sites. The work of adhesion is the work to part them, or twice the metal's surface energy if that is less. The contact angle follows from it by the Young–Dupré equation.", "method": "r²SCAN+rVV10 with PAW at 450 eV, in the DFT code. The learned potential PET-MAD searched for the face's reconstruction and the film's placing, and DFT relaxed the lowest that it found, with the ceramic's lower half held and the film's outer layers rigid. There is no dipole correction. Each material's crystal and surface energy, and an insulator's band edges, were calculated once beforehand, and aren't among this design's timed runs.", "check_against_measurements": {"summary": "This method failed its check. On 45 pairs that would react, changes in the work of adhesion were 1.3 J/m² from those of liquid drops, mostly read at second hand, where 0.45 was allowed and predicting none gives 0.94. Under half of the large changes had the right sign. The drops' works were divided by 0.78, for temperature. A real drop lies on the products of its reaction, while this film lies on the unreacted crystal. The angle was not scored, and the height and any barrier are unchecked.", "properties": {}}, "warnings": ["To fit the cell, the film is strained by over 7% in one direction, far more than a thick film would hold. The work to part is that strained film's, while the metal's surface energy, which sets the contact angle and caps the work of adhesion, is the unstrained one."], "caution": "Some of these results are doubtful; see the notes after them.", "work_of_adhesion_J_per_m2": 3.9, "work_to_part_J_per_m2": 4.41, "work_to_part_before_sides_relax_J_per_m2": 5.74, "work_to_part_by_PET_MAD_J_per_m2": 3.93, "given_back_as_sides_relax_J_per_m2": {"film": 0.83, "ceramic": 0.5}, "contact_angle_degrees": 0, "metal_surface_energy_J_per_m2": 1.95, "ceramic_surface_energy_mean_of_both_faces_J_per_m2": 3.09, "first_layer_above_highest_ceramic_atom_angstrom": 1.42, "first_layer_to_nearest_ceramic_atom": {"Zr–Mo": {"least_angstrom": 2.53, "mean_angstrom": 2.88, "film_atoms": 11, "film_atoms_near_the_least": 4, "near_means_within_angstrom": 0.35}, "Zr–C": {"least_angstrom": 2.26, "mean_angstrom": 2.82, "film_atoms": 11, "film_atoms_near_the_least": 7, "near_means_within_angstrom": 0.35}}, "in_the_top_angstrom_of_a_cell_of_the_bare_face": "3 Mo and 2 C", "area_angstrom2": 98.0, "film_principal_strains": [0.0617, -0.0737], "angle_as_laid_between_film_shortest_in_plane_bond_and_face_shortest_repeat_degrees": 22.1, "k_mesh": [3, 2, 1], "crystals": ["Mo₂C is indexed in Pbcn, with a = 4.718 Å, b = 6.040 Å, c = 5.197 Å, as DFT relaxed it. It started from the Materials Project's entry mp-1552, which PET-MAD relaxed first."], "structure_relaxed_by_PET_MAD": {"cell_angstrom": [[3.848, 6.978, 0.0], [-10.191, 6.978, 0.0], [0.0, 0.0, 28.931]], "elements": ["Mo", "Mo", "Mo", "Mo", "Mo", "Mo", "C", "C", "C", "C", "Mo", "Mo", "Mo", "Mo", "C", "C", "C", "C", "Mo", "Mo", "Mo", "Mo", "Mo", "Mo", "Mo", "Mo", "Mo", "Mo", "Mo", "Mo", "C", "C", "C", "C", "Mo", "Mo", "Mo", "Mo", "C", "C", "C", "C", "Mo", "Mo", "Mo", "Mo", "Mo", "Mo", "Mo", "Mo", "Mo", "Mo", "Mo", "Mo", "C", "C", "C", "C", "Mo", "Mo", "Mo", "Mo", "C", "C", "C", "C", "Mo", "Mo", "Mo", "Mo", "Mo", "Mo", "Zr", "Zr", "Zr", "Zr", "Zr", "Zr", "Zr", "Zr", "Zr", "Zr", "Zr", "Zr", "Zr", "Zr", "Zr", "Zr", "Zr", "Zr", "Zr", "Zr", "Zr", "Zr", "Zr", "Zr", "Zr", "Zr", "Zr", "Zr", "Zr", "Zr", "Zr", "Zr", "Zr", "Zr", "Zr", "Zr", "Zr", "Zr", "Zr", "Zr", "Zr", "Zr", "Zr", "Zr"], "positions_angstrom": [[-7.443, 7.814, 5.5], [-0.423, 7.814, 5.5], [-4.638, 7.441, 6.064], [2.382, 7.441, 6.064], [-2.413, 5.487, 6.278], [-5.585, 12.465, 6.278], [-6.003, 9.079, 6.064], [-2.832, 2.102, 6.064], [2.575, 5.328, 6.086], [-4.445, 5.328, 6.086], [0.549, 5.262, 6.608], [-6.471, 5.262, 6.608], [-7.503, 10.36, 6.91], [-4.332, 3.382, 6.91], [0.608, 3.217, 6.891], [-2.564, 10.195, 6.891], [-0.928, 6.743, 7.039], [-7.948, 6.743, 7.039], [-4.608, 10.121, 7.264], [-1.436, 3.144, 7.264], [-9.464, 8.181, 7.472], [-2.444, 8.181, 7.472], [-6.464, 7.887, 8.03], [0.555, 7.887, 8.03], [2.688, 6.031, 8.271], [-4.332, 6.031, 8.271], [-1.433, 5.739, 8.809], [-4.605, 12.717, 8.809], [0.778, 3.809, 9.06], [-2.394, 10.786, 9.06], [-9.906, 7.17, 9.286], [-2.886, 7.17, 9.286], [-1.3, 3.682, 9.286], [-4.472, 10.659, 9.286], [-6.55, 10.526, 9.51], [-3.379, 3.549, 9.51], [-4.312, 8.629, 9.855], [-1.153, 1.653, 9.851], [-6.392, 8.498, 10.075], [0.628, 8.493, 10.094], [2.189, 4.985, 10.056], [-4.803, 4.999, 10.062], [-8.478, 8.345, 10.296], [-1.443, 8.368, 10.319], [0.74, 6.426, 10.545], [-6.248, 6.441, 10.526], [-6.552, 13.12, 11.028], [-3.354, 6.156, 11.078], [-1.151, 4.236, 11.355], [-4.336, 11.247, 11.313], [1.772, 3.953, 11.847], [-5.248, 3.988, 11.833], [-6.251, 8.996, 12.122], [0.812, 9.006, 12.139], [0.283, 5.382, 12.331], [-6.724, 5.414, 12.332], [-8.318, 8.866, 12.346], [-1.254, 8.926, 12.405], [-0.219, 1.739, 12.448], [-3.345, 8.795, 12.518], [-1.157, 6.878, 12.842], [-8.277, 6.801, 12.727], [3.852, 7.018, 14.041], [-3.237, 6.821, 13.157], [-4.823, 10.188, 13.107], [-1.624, 3.169, 13.207], [1.782, 6.574, 13.154], [-5.308, 6.675, 13.213], [-6.218, 11.735, 13.327], [-3.012, 4.763, 13.51], [-0.09, 4.3, 14.086], [-3.348, 11.308, 14.025], [-7.596, 12.189, 15.584], [-7.694, 15.62, 15.186], [-11.178, 16.716, 14.614], [-3.253, 10.653, 16.91], [-4.553, 16.142, 14.597], [-8.823, 18.464, 16.031], [-11.866, 20.053, 15.825], [-4.776, 13.191, 15.67], [-10.222, 13.777, 15.67], [-9.314, 21.472, 15.385], [-1.601, 16.434, 15.184], [-5.835, 11.546, 18.235], [-6.059, 14.772, 18.104], [-8.619, 16.497, 18.288], [-11.371, 15.782, 17.822], [-3.547, 16.127, 17.867], [-6.058, 17.8, 17.185], [-10.797, 18.739, 18.34], [-3.25, 13.237, 18.464], [-4.723, 20.332, 18.274], [-8.003, 20.069, 18.328], [-10.812, 22.052, 18.228], [-6.753, 12.367, 20.862], [-7.556, 15.539, 20.862], [-10.685, 16.807, 20.862], [-3.624, 11.098, 20.862], [-5.23, 17.442, 20.862], [-8.36, 18.71, 20.862], [-11.489, 19.979, 20.862], [-4.427, 14.27, 20.862], [-9.882, 13.636, 20.862], [-9.163, 21.882, 20.862], [-2.101, 16.173, 20.862], [-5.442, 10.887, 23.431], [-6.245, 14.058, 23.431], [-9.374, 15.327, 23.431], [-12.504, 16.596, 23.431], [-3.919, 15.962, 23.431], [-7.049, 17.23, 23.431], [-10.178, 18.499, 23.431], [-3.116, 12.79, 23.431], [-4.723, 19.133, 23.431], [-7.852, 20.402, 23.431], [-10.981, 21.67, 23.431]]}, "structure_relaxed_by_DFT": {"cell_angstrom": [[3.848, 6.978, 0.0], [-10.191, 6.978, 0.0], [0.0, 0.0, 28.931]], "elements": ["Mo", "Mo", "Mo", "Mo", "Mo", "Mo", "C", "C", "C", "C", "Mo", "Mo", "Mo", "Mo", "C", "C", "C", "C", "Mo", "Mo", "Mo", "Mo", "Mo", "Mo", "Mo", "Mo", "Mo", "Mo", "Mo", "Mo", "C", "C", "C", "C", "Mo", "Mo", "Mo", "Mo", "C", "C", "C", "C", "Mo", "Mo", "Mo", "Mo", "Mo", "Mo", "Mo", "Mo", "Mo", "Mo", "Mo", "Mo", "C", "C", "C", "C", "Mo", "Mo", "Mo", "Mo", "C", "C", "C", "C", "Mo", "Mo", "Mo", "Mo", "Mo", "Mo", "Zr", "Zr", "Zr", "Zr", "Zr", "Zr", "Zr", "Zr", "Zr", "Zr", "Zr", "Zr", "Zr", "Zr", "Zr", "Zr", "Zr", "Zr", "Zr", "Zr", "Zr", "Zr", "Zr", "Zr", "Zr", "Zr", "Zr", "Zr", "Zr", "Zr", "Zr", "Zr", "Zr", "Zr", "Zr", "Zr", "Zr", "Zr", "Zr", "Zr", "Zr", "Zr", "Zr", "Zr"], "positions_angstrom": [[-7.443, 7.814, 5.5], [-0.423, 7.814, 5.5], [-4.638, 7.441, 6.064], [2.382, 7.441, 6.064], [-2.413, 5.487, 6.278], [-5.585, 12.465, 6.278], [-6.003, 9.079, 6.064], [-2.832, 2.102, 6.064], [2.575, 5.328, 6.086], [-4.445, 5.328, 6.086], [0.549, 5.262, 6.608], [-6.471, 5.262, 6.608], [-7.503, 10.36, 6.91], [-4.332, 3.382, 6.91], [0.608, 3.217, 6.891], [-2.564, 10.195, 6.891], [-0.928, 6.743, 7.039], [-7.948, 6.743, 7.039], [-4.608, 10.121, 7.264], [-1.436, 3.144, 7.264], [-9.464, 8.181, 7.472], [-2.444, 8.181, 7.472], [-6.464, 7.887, 8.03], [0.555, 7.887, 8.03], [2.688, 6.031, 8.271], [-4.332, 6.031, 8.271], [-1.433, 5.739, 8.809], [-4.605, 12.717, 8.809], [0.778, 3.809, 9.06], [-2.394, 10.786, 9.06], [-9.906, 7.17, 9.286], [-2.886, 7.17, 9.286], [-1.3, 3.682, 9.286], [-4.472, 10.659, 9.286], [-6.55, 10.526, 9.51], [-3.379, 3.549, 9.51], [-4.301, 8.635, 9.868], [-1.143, 1.651, 9.866], [-6.39, 8.5, 10.067], [0.636, 8.502, 10.092], [2.19, 4.984, 10.071], [-4.812, 4.991, 10.068], [-8.48, 8.363, 10.307], [-1.446, 8.385, 10.332], [0.718, 6.417, 10.5], [-6.268, 6.43, 10.507], [-6.571, 13.159, 11.064], [-3.354, 6.144, 11.083], [-1.166, 4.248, 11.35], [-4.339, 11.274, 11.311], [1.763, 3.961, 11.841], [-5.253, 4.006, 11.837], [-6.243, 9.029, 12.098], [0.824, 8.997, 12.147], [0.27, 5.392, 12.311], [-6.725, 5.438, 12.308], [-8.318, 8.884, 12.337], [-1.251, 8.94, 12.397], [-0.224, 1.746, 12.438], [-3.338, 8.813, 12.476], [-1.17, 6.9, 12.814], [-8.284, 6.811, 12.723], [3.784, 6.896, 13.989], [-3.262, 6.838, 13.119], [-4.786, 10.211, 13.098], [-1.611, 3.178, 13.26], [1.727, 6.648, 13.122], [-5.333, 6.737, 13.18], [-6.246, 11.71, 13.298], [-3.034, 4.772, 13.492], [-0.069, 4.299, 14.064], [-3.326, 11.346, 13.999], [-7.645, 12.168, 15.493], [-7.579, 15.551, 15.166], [-11.236, 16.716, 14.592], [-3.324, 10.613, 17.052], [-4.466, 16.13, 14.579], [-8.852, 18.396, 15.942], [-11.906, 20.0, 15.743], [-4.856, 13.168, 15.645], [-10.228, 13.799, 15.61], [-9.333, 21.394, 15.338], [-1.523, 16.468, 15.167], [-5.897, 11.57, 18.18], [-6.091, 14.786, 18.054], [-8.708, 16.467, 18.155], [-11.49, 15.76, 17.698], [-3.539, 16.105, 17.798], [-6.047, 17.811, 17.171], [-10.81, 18.713, 18.289], [-3.313, 13.229, 18.351], [-4.724, 20.323, 18.183], [-8.053, 20.043, 18.226], [-10.855, 21.948, 18.148], [-6.732, 12.375, 20.751], [-7.536, 15.547, 20.751], [-10.665, 16.815, 20.751], [-3.603, 11.106, 20.751], [-5.21, 17.45, 20.751], [-8.339, 18.718, 20.751], [-11.468, 19.987, 20.751], [-4.406, 14.278, 20.751], [-9.861, 13.644, 20.751], [-9.142, 21.89, 20.751], [-2.08, 16.181, 20.751], [-5.421, 10.895, 23.32], [-6.224, 14.067, 23.32], [-9.354, 15.335, 23.32], [-12.483, 16.604, 23.32], [-3.899, 15.97, 23.32], [-7.028, 17.238, 23.32], [-10.157, 18.507, 23.32], [-3.095, 12.798, 23.32], [-4.702, 19.141, 23.32], [-7.831, 20.41, 23.32], [-10.961, 21.678, 23.32]]}, "work_of_adhesion_is_capped": "The calculated work to part is larger than the metal's own work of cohesion, so the work of adhesion is the latter. The work to part is the interface's, and a margin of under about 0.1 J/m² doesn't settle which would break first.", "notes_on_the_results": {"warnings": ["The first layer's atoms have moved sideways against one another by 0.7 Å in rms, so that layer has turned or rearranged under the rest of the film, and the results are for that structure. In PET-MAD this placing takes 3.93 J/m² to part, against a median of 3.90 for all 16.", "The ceramic's top, from which the height is taken, is at its highest Mo, and 0.21 Å above the bare face's. Of the atoms in its outer 1 Å, 4 of 6 Mo have risen by 0.10 to 0.21 Å, 1 of 4 C has risen by 0.72 Å and 2 of 4 C have sunk by 0.14 to 0.19 Å. The rest have kept their heights within 0.1 Å.", "Relaxed from where they part, the two sides would give 4.68 J/m². The work to part is less, since a side lies lower when it's relaxed as it was first made.", "By PET-MAD's energies of known phases, these two would react, by 0.43 eV an atom. This is their contact before any new phase has grown."]}, "run_times": ["search of a film's placings with PET-MAD (116 atoms): 83 s on 16 vCPUs (Intel Xeon).", "r²SCAN+rVV10 relaxation of a slab, 5 runs (44 to 116 atoms): 51 to 740 s each on 16 vCPUs (Intel Xeon)."]}